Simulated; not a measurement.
{"material": "amorphous Hf₀.₅Zr₀.₅O₁.₇₁N₀.₁₉ on 4H-SiC", "family": "amorphous insulators on GaN and silicon carbide", "design": {"channel": "4H-SiC", "host": "Zr", "guest": "Hf", "share": 0.5, "nitrogen": 0.1}, "what": "one cell of amorphous Hf₀.₅Zr₀.₅O₁.₇₁N₀.₁₉", "formula": "Hf17Zr17N6O59", "method": "Quenched from the melt with the learned potential PET-MAD, which also gave the vibrations, and relaxed with its cell in r²SCAN (our DFT code). The gap with vibrations is from one snapshot, so its difference from the gap at rest is noisy. A gap is at Γ. It passes over one filled level for every 20 anions, and up to as many empty ones that are spread over fewer than ten atoms. The optical permittivity is from r²SCAN in VASP.", "check_against_measurements": {"summary": "Barriers for holes were compared with 18 photoemission values from three groups, mostly of simple oxides on GaN. A change of insulator within one group's values was 0.63 eV off, against 1.03 eV for predicting no change, but among the metal oxides alone it was hardly better than predicting no change. Barriers for electrons failed the same check (1.6 eV off, no better than no change), and oxynitrides, the interface's own dipole and the other properties are unchecked.", "properties": {"barrier for holes": {"bar": "missed, with an error in a change of 0.63 eV, where 0.5 was allowed and predicting no change gives 1.03", "least_change_taken_as_resolved": "0.65 eV"}}, "failed": {"barrier for electrons": "an error in a change of 1.63 eV, against a bar of 0.50 and 1.60 for predicting no change"}}, "known_limit": "Against 12 measured cases on GaN and SiC, ten of this method's conduction edges were within about 0.8 eV, as often high as low. MgO's was about 3 eV too low, and that of an oxide of Al and Ti 1.5 eV too high. So a change in the barrier for electrons between insulators was no better than predicting none.", "caveats": ["By our own rule, a cell is partly crystallised if its cations' strongest Bragg peak is over half a perfect crystal's. Glassy ones have 0.15 to 0.4 of it, and some lie between.", "The hybrid's gaps of these glasses can miss those of real films by about 2 eV either way. Silica's is 9.9 eV against a measured 8.9 (Afanas'ev and Stesmans, 2000), and MgO's barriers on GaN are 2.3 eV for holes and 0.1 for electrons, against a measured 1.2 and 2.8 (Supardan and colleagues, 2019)."], "quench_ps": 14.1, "partly_crystallised": false, "density_g_cm3": 7.443, "optical_permittivity_zz": 4.701, "gap_ev": {"r2scan": 3.729, "hse06": 4.668, "dielectric_dependent_pbe0": 5.103, "dielectric_dependent_pbe0_with_vibrations": 5.112}, "cations": {"Hf": {"anions_around": 6.412, "median_bond_angstrom": 2.122}, "Zr": {"anions_around": 6.471, "median_bond_angstrom": 2.152}}, "largest_force_left_ev_angstrom": 0.032, "structure_from_learned_potential": {"lattice_angstrom": [[10.79, 0.0, 0.0], [0.0, 10.79, 0.0], [0.0, 0.0, 10.79]], "sites_fractional": [["Hf", 0.0422, 0.4612, 0.7321], ["O", 0.2313, 0.379, 0.7597], ["N", 0.5757, 0.0395, 0.9162], ["O", 0.4855, 0.2931, 0.7993], ["Hf", 0.1667, 0.19, 0.7234], ["Zr", 0.9674, 0.1563, 0.3377], ["Zr", 0.1823, 0.7204, 0.0976], ["Zr", 0.6044, 0.6151, 0.9284], ["O", 0.1147, 0.0691, 0.0886], ["O", 0.7718, 0.9149, 0.0235], ["O", 0.1355, 0.6182, 0.6697], ["Zr", 0.2282, 0.618, 0.5027], ["O", 0.0967, 0.0364, 0.6328], ["O", 0.8302, 0.3854, 0.7479], ["O", 0.4197, 0.6005, 0.8669], ["Zr", 0.192, 0.9798, 0.9402], ["Zr", 0.7812, 0.5668, 0.6827], ["N", 0.9301, 0.5953, 0.8182], ["Hf", 0.4805, 0.9038, 0.0355], ["O", 0.3515, 0.0151, 0.3415], ["O", 0.158, 0.6041, 0.9257], ["O", 0.3171, 0.8295, 0.9678], ["O", 0.6102, 0.4922, 0.7639], ["O", 0.805, 0.8922, 0.3216], ["Zr", 0.3319, 0.2934, 0.4516], ["Hf", 0.2413, 0.1762, 0.1817], ["O", 0.0751, 0.8295, 0.975], ["O", 0.3846, 0.64, 0.635], ["Zr", 0.7237, 0.7955, 0.1764], ["Hf", 0.6841, 0.3048, 0.8365], ["Hf", 0.658, 0.3865, 0.1485], ["O", 0.4428, 0.4182, 0.5545], ["O", 0.9304, 0.4987, 0.5794], ["O", 0.8125, 0.1918, 0.9378], ["Hf", 0.9864, 0.2011, 0.0142], ["Hf", 0.0567, 0.7416, 0.8112], ["O", 0.6616, 0.6741, 0.5631], ["Hf", 0.9196, 0.9721, 0.609], ["O", 0.0718, 0.6393, 0.3978], ["N", 0.0478, 0.5567, 0.1373], ["Hf", 0.4356, 0.1778, 0.9375], ["O", 0.8507, 0.6639, 0.293], ["O", 0.4463, 0.9255, 0.6676], ["O", 0.0222, 0.2847, 0.6526], ["O", 0.5289, 0.4989, 0.0682], ["Zr", 0.4095, 0.4641, 0.7403], ["Zr", 0.9016, 0.5359, 0.0034], ["O", 0.5575, 0.7312, 0.0915], ["O", 0.5743, 0.4818, 0.2958], ["N", 0.5856, 0.9727, 0.1845], ["O", 0.0967, 0.3007, 0.1457], ["O", 0.3963, 0.2489, 0.2773], ["Zr", 0.1821, 0.4427, 0.0325], ["O", 0.8358, 0.4307, 0.1718], ["O", 0.8929, 0.8043, 0.5328], ["Zr", 0.3793, 0.782, 0.7656], ["Hf", 0.8424, 0.3088, 0.5698], ["O", 0.6955, 0.2075, 0.6747], ["O", 0.5655, 0.9592, 0.447], ["O", 0.2053, 0.8509, 0.7638], ["O", 0.7072, 0.437, 0.5259], ["N", 0.1584, 0.172, 0.3581], ["O", 0.5435, 0.8078, 0.8753], ["O", 0.8672, 0.1284, 0.5028], ["O", 0.3922, 0.6293, 0.3885], ["O", 0.2935, 0.558, 0.1382], ["Zr", 0.5621, 0.5401, 0.4735], ["O", 0.3511, 0.0506, 0.0666], ["Hf", 0.2009, 0.0187, 0.4716], ["Hf", 0.4571, 0.6103, 0.202], ["O", 0.5948, 0.257, 0.0205], ["Hf", 0.7063, 0.8331, 0.4786], ["N", 0.7197, 0.9494, 0.6441], ["Hf", 0.7249, 0.8879, 0.8345], ["O", 0.2547, 0.8272, 0.4701], ["O", 0.7309, 0.4481, 0.9642], ["O", 0.3079, 0.2931, 0.0337], ["Zr", 0.4149, 0.8375, 0.3688], ["O", 0.3011, 0.0995, 0.8299], ["O", 0.7241, 0.7075, 0.8013], ["Zr", 0.5653, 0.065, 0.6242], ["O", 0.0642, 0.1164, 0.8662], ["O", 0.9201, 0.8809, 0.7781], ["O", 0.887, 0.1323, 0.1658], ["O", 0.2177, 0.4389, 0.4564], ["O", 0.7763, 0.6682, 0.047], ["O", 0.2864, 0.1628, 0.5766], ["O", 0.3576, 0.7869, 0.2008], ["Hf", 0.9779, 0.7964, 0.353], ["O", 0.5136, 0.1865, 0.4857], ["O", 0.0221, 0.3778, 0.9283], ["Hf", 0.5277, 0.1091, 0.3167], ["O", 0.0939, 0.8237, 0.2176], ["O", 0.9259, 0.3317, 0.3882], ["Zr", 0.9584, 0.5061, 0.2997], ["O", 0.0236, 0.9728, 0.4191], ["O", 0.6609, 0.2156, 0.2386], ["Zr", 0.7058, 0.0934, 0.0772], ["O", 0.5929, 0.7409, 0.3349]]}, "structure_after_r2scan": {"lattice_angstrom": [[10.812, -0.051, 0.087], [-0.051, 10.708, 0.134], [0.087, 0.134, 10.819]], "sites_fractional": [["Hf", 0.0402, 0.463, 0.7322], ["O", 0.2318, 0.3797, 0.7598], ["N", 0.5775, 0.0383, 0.9154], ["O", 0.4884, 0.2881, 0.7935], ["Hf", 0.1666, 0.1892, 0.7215], ["Zr", 0.9706, 0.159, 0.3354], ["Zr", 0.1775, 0.718, 0.0983], ["Zr", 0.6036, 0.6126, 0.9277], ["O", 0.116, 0.0688, 0.0902], ["O", 0.7693, 0.9135, 0.0247], ["O", 0.1309, 0.6244, 0.6685], ["Zr", 0.2273, 0.6217, 0.5041], ["O", 0.0955, 0.0381, 0.6311], ["O", 0.8313, 0.3872, 0.7475], ["O", 0.4208, 0.5957, 0.8671], ["Zr", 0.192, 0.9804, 0.9428], ["Zr", 0.7827, 0.5705, 0.6806], ["N", 0.9284, 0.5957, 0.8181], ["Hf", 0.4786, 0.8984, 0.0383], ["O", 0.3501, 0.0168, 0.3343], ["O", 0.1583, 0.6059, 0.9235], ["O", 0.316, 0.8274, 0.9667], ["O", 0.6123, 0.4908, 0.7663], ["O", 0.8051, 0.8929, 0.3208], ["Zr", 0.3337, 0.2973, 0.4492], ["Hf", 0.2449, 0.1736, 0.1812], ["O", 0.0717, 0.828, 0.9758], ["O", 0.3781, 0.6401, 0.6388], ["Zr", 0.7238, 0.7924, 0.1782], ["Hf", 0.686, 0.3032, 0.8364], ["Hf", 0.6571, 0.385, 0.1476], ["O", 0.4467, 0.4209, 0.5526], ["O", 0.9333, 0.5018, 0.5792], ["O", 0.8139, 0.1913, 0.9385], ["Hf", 0.9872, 0.1989, 0.0147], ["Hf", 0.0549, 0.7449, 0.8115], ["O", 0.658, 0.6756, 0.5654], ["Hf", 0.919, 0.9718, 0.6066], ["O", 0.0722, 0.6402, 0.3968], ["N", 0.047, 0.5571, 0.1351], ["Hf", 0.4364, 0.1765, 0.9365], ["O", 0.8509, 0.666, 0.2922], ["O", 0.4465, 0.9289, 0.6769], ["O", 0.0219, 0.2852, 0.6551], ["O", 0.5262, 0.495, 0.0685], ["Zr", 0.411, 0.4636, 0.7378], ["Zr", 0.8997, 0.5359, 0.0046], ["O", 0.5586, 0.7264, 0.0945], ["O", 0.5742, 0.4803, 0.2934], ["N", 0.5807, 0.969, 0.1876], ["O", 0.0975, 0.2974, 0.1461], ["O", 0.3982, 0.2526, 0.2746], ["Zr", 0.1823, 0.4411, 0.0286], ["O", 0.8332, 0.4325, 0.1763], ["O", 0.8892, 0.8027, 0.5336], ["Zr", 0.3769, 0.7805, 0.7703], ["Hf", 0.8461, 0.3106, 0.5704], ["O", 0.6999, 0.2083, 0.675], ["O", 0.5601, 0.9579, 0.4505], ["O", 0.2053, 0.8539, 0.7656], ["O", 0.7123, 0.4407, 0.5233], ["N", 0.1614, 0.174, 0.3588], ["O", 0.5433, 0.8043, 0.8791], ["O", 0.87, 0.1307, 0.5014], ["O", 0.3927, 0.6297, 0.388], ["O", 0.2896, 0.554, 0.1378], ["Zr", 0.5687, 0.542, 0.4681], ["O", 0.3507, 0.047, 0.0657], ["Hf", 0.2023, 0.019, 0.4719], ["Hf", 0.4517, 0.6041, 0.2005], ["O", 0.5921, 0.2548, 0.021], ["Hf", 0.7043, 0.8363, 0.4795], ["N", 0.719, 0.952, 0.6428], ["Hf", 0.7216, 0.8897, 0.8347], ["O", 0.2586, 0.8277, 0.469], ["O", 0.731, 0.4454, 0.966], ["O", 0.309, 0.2928, 0.0308], ["Zr", 0.4176, 0.8369, 0.3615], ["O", 0.2998, 0.1024, 0.8307], ["O", 0.724, 0.7087, 0.8003], ["Zr", 0.5645, 0.0686, 0.6262], ["O", 0.0644, 0.1145, 0.8672], ["O", 0.9182, 0.8839, 0.7775], ["O", 0.8861, 0.1317, 0.1665], ["O", 0.2194, 0.44, 0.4632], ["O", 0.7762, 0.6666, 0.0481], ["O", 0.2883, 0.1628, 0.5747], ["O", 0.3581, 0.7848, 0.1968], ["Hf", 0.9772, 0.798, 0.3528], ["O", 0.5152, 0.1891, 0.4844], ["O", 0.0215, 0.3781, 0.9307], ["Hf", 0.5262, 0.1101, 0.3184], ["O", 0.0946, 0.8257, 0.2165], ["O", 0.9308, 0.334, 0.3886], ["Zr", 0.9586, 0.5083, 0.3], ["O", 0.0258, 0.9722, 0.4199], ["O", 0.6623, 0.2121, 0.2365], ["Zr", 0.7047, 0.0913, 0.0782], ["O", 0.5954, 0.7392, 0.3391]]}, "run_times": ["r²SCAN and HSE06 on the channel's crystal in our DFT code (8 atoms): 8 s on 16 vCPUs (Intel Xeon).", "melt, quench and vibrations of the glass with PET-MAD, 6 runs (99 atoms): 913 to 2,389 s each on 4 vCPUs (AMD EPYC, Intel Xeon).", "r²SCAN relaxation of the glass in our DFT code, 6 runs (99 atoms): 178 to 610 s each on 16 vCPUs (Intel Xeon).", "levels of the glass in our DFT code, once with HSE06 and twice with dielectric-dependent PBE0, 6 runs (99 atoms): 324 to 1,142 s each on 16 vCPUs (AMD EPYC, Intel Xeon).", "melt and quench of the insulator on the channel with PET-MAD, 10 runs (272 atoms): 1,339 to 4,068 s each on 16 vCPUs (AMD EPYC).", "r²SCAN relaxation of the stack in our DFT code, 10 runs (368 atoms): 256 to 518 s each on 16 vCPUs (Intel Xeon)."]}